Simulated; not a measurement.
{"formula": "CsK2In3Br6", "space_group": "C2/m", "property": "effective masses", "method": {"name": "r²SCAN+rVV10 without spin–orbit coupling or phonons, as the bare bands' conductivity masses, averaged over each edge's carriers at 300 K", "program": "The DFT code and BoltzTraP2 26.3.1", "known_error": "In our tests against HSE06 with spin–orbit coupling, r²SCAN's mean masses were 8% off for the electrons of 12 semiconductors and 13% off for the holes of nine, which were mostly too light."}, "notes": ["A carrier's mass is the harmonic mean over directions.", "The distance to the next band is the least at one k-point, among the states within 0.1 eV of the edge.", "Spin–orbit coupling on its heavy atoms can change the masses markedly.", "Coordinates of k are in the reciprocal axes of the conventional cell.", "The remaining notes are on the crystal's structure and ground state.", "The gap of a halide in r²SCAN+rVV10 is typically 25 to 35% too narrow, by our tests."], "caution": "The crystal's structure or ground state is in some doubt; see the notes after the results.", "structure": {"cell": {"a": 18.51, "b": 5.239, "c": 8.485, "beta": 78.61}, "sites": [["Cs", "2a", 0, 0, 0], ["K", "4i", 0.345, 0, 0.572], ["In", "2c", 0, 0, 0.5], ["In", "4i", 0.3348, 0, 0.0901], ["Br", "4i", 0.1676, 0, 0.6693], ["Br", "4i", 0.174, 0, 0.1742], ["Br", "4i", 0.498, 0, 0.7238]], "relaxed_in": "r²SCAN+rVV10", "starting_structure": "a calculated one from the Alexandria database"}, "values": {"electron_mass_mₑ": 0.62, "electron_masses_by_direction_mₑ": {"at 17° from the normal to the bc plane": 0.46, "at 17° from c": 0.61, "along b": 0.98}, "electron_density_of_states_mass_mₑ": 0.98, "effective_density_of_conduction_states_at_300_K_per_cm3": 2.4e+19, "conduction_bottom_at": "near k = (1, 0.3, 0)", "distance_to_the_next_conduction_band_eV": 0.67, "hole_mass_mₑ": 1.3, "hole_masses_by_direction_mₑ": {"along b": 0.61, "along c": 1.5, "normal to the bc plane": 31}, "hole_density_of_states_mass_mₑ": 2.3, "effective_density_of_valence_states_at_300_K_per_cm3": 8.8e+19, "valence_top_at": "zone-boundary point k = (0.5, 0.5, 0.5)", "distance_to_the_next_valence_band_eV": 0.2}, "ground_state": {"method": "r²SCAN+rVV10", "program": "dft", "energy_above_hull_meV_per_atom": 54, "magnetic_order": "none"}, "notes_on_the_results": {"notes": ["The remaining notes are on the crystal's structure and ground state.", "The crystal's relaxation moved far from the starting structure."]}, "run_times": {"this_property": ["r²SCAN+rVV10 single point with band energies, 5 runs (12 atoms, 24 k-points): from 9 s (bands at 43 k-points) to 27 s (bands at 320 k-points) on 16 vCPUs (Intel Xeon), summing to 83 s.", "r²SCAN+rVV10 single point with band energies (12 atoms, 24 k-points, bands at 1 k-point): 14 s on 4 vCPUs (Intel Xeon).", "BoltzTraP2, band interpolation and Boltzmann transport (12 atoms, 5 bands, 534 irreducible k-points): 4 s on 4 vCPUs (AMD EPYC).", "Together these used 23 vCPU-minutes."]}}